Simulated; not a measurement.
{"formula": "C10H13N3O3", "space_group": "P2_1", "property": "refractive index and optical absorption", "method": {"name": "r²SCAN+rVV10 by independent particles, moved to HSE06's gap, without excitons, local fields, phonons or spin–orbit coupling", "program": "dft", "known_error": "In our tests on three crystals of molecules or rare-gas atoms the refractive index was 6 to 9% too high, partly because their relaxed cells are denser than the measured ones."}, "notes": ["Local fields, which are strong in a molecule or a molecular ion, would lower the index most along its bonds, and can halve the birefringence, though they hardly changed a carbonate's.", "The onsets rest on HSE06's gap, which is too narrow in such crystals, and leave out excitons, which lower a real edge and so take back much of that error, or reverse it. In our two tests, that gap lay 0.3 and 0.4 eV above the measured edge of absorption.", "Coordinates of k are in the reciprocal axes of the conventional cell."], "caution": "The crystal's structure or ground state is in some doubt; see the notes after the results.", "structure": {"cell": {"a": 4.757, "b": 12.32, "c": 8.478, "beta": 96.3}, "sites": [["C", "2a", 0.0435, 0, 0.1782], ["C", "2a", 0.0404, 0.056, 0.035], ["C", "2a", 0.0489, 0.1447, 0.7011], ["C", "2a", 0.1553, 0.2077, 0.5679], ["C", "2a", 0.224, 0.9118, 0.2127], ["C", "2a", 0.2131, 0.0229, 0.9238], ["C", "2a", 0.2677, 0.2998, 0.1264], ["C", "2a", 0.3882, 0.8758, 0.0998], ["C", "2a", 0.3787, 0.9262, 0.9491], ["C", "2a", 0.4204, 0.8895, 0.6655], ["H", "2a", 0.0884, 0.6278, 0.9857], ["H", "2a", -0.0155, 0.2134, 0.4717], ["H", "2a", 0.1281, 0.2959, 0.2201], ["H", "2a", 0.1397, 0.318, 0.0151], ["H", "2a", 0.2271, 0.8698, 0.3248], ["H", "2a", 0.2103, 0.2903, 0.6077], ["H", "2a", 0.2019, 0.9165, 0.6479], ["H", "2a", 0.3421, 0.1705, 0.5265], ["H", "2a", 0.3687, 0.2205, 0.1187], ["H", "2a", 0.4302, 0.8073, 0.6182], ["H", "2a", 0.452, 0.092, 0.7606], ["H", "2a", 0.513, 0.8032, 0.1238], ["H", "2a", 0.5494, 0.9429, 0.5996], ["O", "2a", 0.1212, 0.4886, 0.578], ["O", "2a", 0.2008, 0.647, 0.2731], ["O", "2a", 0.2885, 0.616, 0.7387], ["N", "2a", 0.1319, 0.5368, 0.7069], ["N", "2a", 0.2506, 0.0874, 0.791], ["N", "2a", 0.4749, 0.3847, 0.1658]], "relaxed_in": "r²SCAN+rVV10", "starting_structure": "a measured one from the Crystallography Open Database"}, "values": {"refractive_index_at_long_wavelengths": 1.93, "electronic_permittivity": 3.71, "refractive_index_at_589_nm": 2.25, "refractive_index_at_589_nm_by_polarisation": {"at 42° from a": 1.75, "along b": 1.95, "at 36° from c": 2.88}, "birefringence_at_long_wavelengths": 0.553, "birefringence_at_589_nm": 1.128, "abbe_number": null, "onset_of_direct_absorption_at_1_per_μm_eV": 2.52, "onset_above_band_gap_eV": 0.02, "onset_of_direct_absorption_at_10_per_μm_eV": 2.54, "direct_absorption_at_589_nm_per_μm": 0, "efficiency_of_an_ideal_solar_cell_0.5_μm_thick_by_direct_absorption_percent": 9.6}, "ground_state": {"method": "r²SCAN+rVV10", "program": "dft", "energy_above_hull_meV_per_atom": 283, "magnetic_order": "none"}, "notes_on_the_results": {"notes": ["Every transition is moved up by 0.69 eV, which makes the least direct gap 2.52 eV, as in HSE06. That is also its band gap, to within 0.02 eV.", "The transition across r²SCAN+rVV10's least direct gap, at the zone-boundary point k = (0.5, 0, −0.5), is weak: its Kane energy 2|p|²/m is 0.99 eV, as a mean over polarisations. That is summed over the 2 transitions within about 0.03 eV of the lowest. The first transition at that point whose mean Kane energy is 1 eV or more lies 2.65 eV higher. But absorption is strong just above that gap, so the transition across the least direct gap doesn't describe the edge.", "Some polarisation reaches 1 per μm at 2.52 eV, and at 2.62 eV all of them do, a spread of 0.09 eV. The first polarisation lies at 41° from c and the last at 47° from c, 88° apart.", "Up to 10 eV, the mean ε₂, smoothed by 0.1 eV, has 9 peaks, of which the lowest in energy and the most prominent are 7.6 at 2.7 eV, 2.3 at 4.3 eV, 4.1 at 5.3 eV and 2.0 at 6.5 eV.", "The mean index rises by 1.4987 from 656 to 486 nm, for an Abbe number of 0.8, which doesn't count, since the crystal absorbs at or near those wavelengths.", "Sunlight (AM1.5G) offers 6.1 mA/cm² above the band gap of 2.51 eV, of which a film 500 nm thick on a mirror, with no reflection at its front, absorbs 4.8. With only the radiative loss of a perfect absorber with that gap, a film's efficiency would be 9.6%.", "The remaining notes are on the crystal's structure and ground state.", "Its volume ends 9% smaller than in the measured structure from which it began. The calculation leaves out thermal and zero-point expansion.", "In our tests on crystals of molecules, so narrow a gap in r²SCAN+rVV10 was typically 25 to 40% narrower than HSE06's, which may itself be too narrow."]}, "run_times": {"this_property": ["HSE06 single point with band energies (58 atoms, 20 k-points, bands at 7 k-points): 33 s on 32 vCPUs (Intel Xeon).", "r²SCAN+rVV10 single point with independent-particle optics (58 atoms, 36 k-points, 18-point k-mesh for the optics, 214 bands, k·p interpolation between the k-points): 44 s on 16 vCPUs (AMD EPYC).", "r²SCAN+rVV10 single point with independent-particle optics (58 atoms, 36 k-points, 1 k-point for the optics, 73 empty bands): 26 s on 16 vCPUs (AMD EPYC).", "Together these used 36 vCPU-minutes."]}}